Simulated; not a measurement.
{"formula": "Sr2AgAu3Sn4", "space_group": "P-4m2", "property": "Mössbauer parameters", "of": {"nucleus": "119Sn"}, "method": {"name": "r²SCAN", "program": "dft", "known_error": "In our tests its isomer shifts missed 27 measured ones by 0.12 mm/s on average, and its splittings were typically a quarter off, and too large for tin(II)."}, "notes": ["The parameters are for atoms at rest. Velocities are for the γ ray of 23.87 keV. The splitting has the sign of eQVzz, for the excited level's tabulated quadrupole moment Q of −132 mb (Stone, IAEA, INDC(NDS)-0833, 2021). A site's number counts its element's sites in the structure's order.", "The isomer shift is against CaSnO₃ or SnO₂, from the density at the nucleus by a straight line that is fitted to the measured shifts of 27 sites. How well it ranks similar crystals hasn't been tested.", "Spin–orbit coupling is left out, which can move the gradients at and beside Au and Sn. In our tests it moved some heavy elements' by next to nothing, and Bi's in Bi₂Se₃ by over half."], "structure": {"cell": {"a": 4.687, "c": 11.454}, "sites": [["Sr", "2g", 0, 0.5, 0.2413], ["Ag", "1a", 0, 0, 0], ["Au", "1b", 0.5, 0.5, 0], ["Au", "2g", 0, 0.5, 0.6361], ["Sn", "1c", 0.5, 0.5, 0.5], ["Sn", "1d", 0, 0, 0.5], ["Sn", "2g", 0, 0.5, 0.8705]], "relaxed_in": "r²SCAN", "starting_structure": "a calculated one from the Alexandria database"}, "values": {"sites": {"Sn1": {"isomer_shift_mm_per_s": 2.2, "quadrupole_splitting_mm_per_s": 0.85, "Vzz_1e21_V_per_m2": -10.2, "asymmetry": 0, "Vzz_axis": "along c"}, "Sn2": {"isomer_shift_mm_per_s": 2.2, "quadrupole_splitting_mm_per_s": 0.87, "Vzz_1e21_V_per_m2": -10.4, "asymmetry": 0, "Vzz_axis": "along c"}, "Sn3": {"isomer_shift_mm_per_s": 1.86, "quadrupole_splitting_mm_per_s": 0.26, "Vzz_1e21_V_per_m2": -2.92, "asymmetry": 0.62, "Vzz_axis": "at right angles to c"}}, "mean_isomer_shift_mm_per_s": 2.03}, "ground_state": {"method": "r²SCAN", "program": "dft", "energy_above_hull_meV_per_atom": 0, "magnetic_order": "none"}, "notes_on_the_results": {"notes": ["At Sn3, a coarser mesh of k-points changes the quadrupole splitting by 0.03 mm/s.", "By Löwdin's projections, Sn1's valence shell holds 1.54 s and 2.79 p electrons, of which the p orbital along the axis of Vzz holds 1.07 electrons, and the two across it 0.86 each on average; Sn2's valence shell holds 1.54 s and 2.79 p electrons, of which the p orbital along the axis of Vzz holds 1.07 electrons, and the two across it 0.86 each on average; Sn3's valence shell holds 1.47 s and 3.15 p electrons, of which the p orbital along the axis of Vzz holds 1.09 electrons, and the two across it 1.03 each on average. These counts move charge from anions to cations, so they compare only between sites with like neighbours, and to about 0.03 electron. In our tests such counts followed large changes of a gradient, but not always those of about 10%. In a few test crystals an s electron was worth about +3.6 mm/s of shift, and a p electron −0.4."]}, "run_times": {"this_property": ["r²SCAN single point with electric field gradients, 2 runs (10 atoms): 17 s (768 k-points) and 30 s (1,568 k-points) on 16 vCPUs (AMD EPYC).", "r²SCAN single point (10 atoms, 384 k-points): 47 s on 4 vCPUs (AMD EPYC).", "Together these used 16 vCPU-minutes."]}}